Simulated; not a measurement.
{"material": "YGa₂ on InAlP₂(001)", "family": "metallic compounds on III–V and II–VI semiconductors", "design": {"semiconductor": "InAlP2", "face": "(001)", "contact": "YGa2"}, "name": "YGa₂ on InAlP₂(001)", "semiconductor": "InAlP2", "semiconductor_face": "(001)", "contact": "YGa2", "contact_structure": "relaxed from COD 1523117", "contact_space_group": "P6/mmm", "spin": "none, so any magnetic order is left out", "terminating_element": null, "segregated_element": null, "method": "Periodic cells of alternating semiconductor and contact, each with two interfaces and its own orientation of the contact, which takes the strain. The learned potential PET-MAD chose each cell's endings and arrangement. Our DFT code then relaxed all but the semiconductor's middle in r²SCAN (PAW, 480 eV). A barrier joins r²SCAN's Fermi level to the bulk's HSE06 band edges through the electrostatic potential in that middle, with spin–orbit coupling in the valence edge. It and the interface energy are means of the cell's two interfaces. The interface energy is against the bulk semiconductor and the strained contact, whose strain energy is the learned potential's, at the chemical potentials given, which are in the middle of any range that is left free, and against the pure element for any added atoms. That with no reservoir has each cell at the potentials that favour it least, of those that the two crystals allow with the difference between the two mixed elements held as given. A relaxation has settled once its forces are under 0.12 eV/Å and the next step promises under 0.03 eV, or once they are under 0.35 eV/Å and two steps have gained under 0.03 eV.", "check_against_measurements": {"summary": "This method failed its comparison with measurements on such contacts. Against 47 published barriers of cleanly laid contacts on III–V crystals, nearly all pure metals and two on an antimony-covered face, it was 0.30 eV off (root mean square), and 0.19 eV too low on average. The difference between two contacts on one crystal was 0.22 eV off, which is worse than the 0.17 eV of predicting none, though the difference between two semiconductors under one metal did beat that. These compounds, the ordered alloys and interface energies are unchecked. So these values are this method's, and aren't known to be a real contact's.", "properties": {}}, "notes": ["every interface is clean and at 0 K; the search lets the outer 3 to 4 Å of each crystal mix, which for a reactive metal can take up most or all of the contact, as that may be only 11 Å thick", "the search is short and can miss the lowest arrangement, and the barriers have no image lowering or band bending", "the k-mesh is shifted to leave out the zone's centre, so states at a band's very edge aren't sampled; a negative barrier means that the Fermi level lies in the band, and its size is rough", "VASP supplied the band edges' small steps from the k-mesh to the true extrema, and the spin–orbit shift", "the two mixed elements' chemical potentials differ as the energies of formation of InP and AlP do, or as nearly as the contact allows", "InAlP₂ is an ordered crystal, which stands for the alloy with equal parts"], "caution": "Some of these results are doubtful; see the notes after them.", "electron_barrier_eV": 0.91, "hole_barrier_eV": 1.32, "hse06_band_gap_eV": 2.23, "interface_energy_J_per_m2": 0.02, "interface_energy_with_no_reservoir_J_per_m2": 0.87, "values_are": "means over the cells", "cells_without_a_result": 0, "barrier_standard_error_eV": 0.32, "barrier_standard_error_is": "from these cells' scatter", "chemical_potentials_against_the_elements_eV": {"In": -0.36, "Al": -1.1, "P": -0.36, "Y": -1.18, "Ga": -0.59}, "cells": [{"contact_face": "(10-10)", "contact_strains_percent": [-3.0, -3.9], "area_angstrom2": 64.4, "formula": "Al16Ga24In16P36Y17", "electron_barrier_eV": 0.59, "hole_barrier_eV": 1.64, "interface_energy_J_per_m2": -0.07, "rough_electron_barriers_at_the_semiconductors_upper_and_lower_faces_from_the_field_in_its_middle_eV": [0.08, 1.1], "k_mesh": [4, 4, 1], "largest_force_eV_per_angstrom": 0.084, "relaxation_settled": true, "thickest_mixed_layer_angstrom": 2.2, "contact_atoms": 41, "contact_atoms_over_3.6_angstrom_from_the_semiconductors": 24, "structure_from_the_learned_potential": {"lattice_angstrom": [[8.024, 0.0, 0.0], [0.0, 8.024, 0.0], [-1.843, -3.509, 37.117]], "species": ["Ga", "Ga", "Ga", "Ga", "Ga", "Ga", "Ga", "Ga", "Y", "Y", "Y", "Y", "P", "P", "P", "P", "Y", "In", "In", "In", "In", "P", "P", "P", "P", "Al", "Al", "Al", "Al", "P", "P", "P", "P", "In", "In", "In", "In", "P", "P", "P", "P", "Al", "Al", "Al", "Al", "P", "P", "P", "P", "In", "In", "In", "In", "P", "P", "P", "P", "Al", "Al", "Al", "Al", "P", "P", "P", "P", "In", "In", "In", "In", "P", "P", "P", "P", "Al", "Al", "Al", "Al", "P", "P", "P", "P", "Y", "Y", "Y", "Y", "Ga", "Ga", "Ga", "Ga", "Ga", "Ga", "Ga", "Ga", "Y", "Y", "Y", "Y", "Ga", "Ga", "Ga", "Ga", "Ga", "Ga", "Ga", "Ga", "Y", "Y", "Y", "Y"], "cartesian_positions_angstrom": [[7.613, 7.479, -15.923], [7.672, 3.515, -15.903], [3.598, 3.485, -15.914], [3.643, 7.491, -15.87], [8.147, 1.467, -14.764], [4.201, 1.502, -14.718], [4.24, 5.461, -14.715], [8.137, 5.52, -14.648], [1.915, 3.455, -13.189], [1.965, 7.523, -13.132], [6.054, 3.452, -13.162], [5.992, 7.514, -13.108], [7.972, 1.457, -12.468], [3.945, 1.525, -12.425], [3.921, 5.526, -12.419], [7.96, 5.504, -12.332], [4.001, 3.971, -10.204], [1.798, 1.841, -10.124], [6.218, 1.862, -10.113], [1.913, 6.854, -9.838], [6.126, 6.866, -9.827], [4.008, 2.016, -8.345], [4.018, 6.016, -8.345], [0.008, 6.032, -8.313], [8.025, 1.926, -8.273], [0.002, 3.98, -7.074], [4.013, 0.039, -7.001], [8.028, 7.995, -6.958], [4.016, 3.984, -6.934], [6.003, -0.002, -5.691], [6.047, 4.016, -5.708], [2.027, -0.003, -5.69], [1.983, 4.016, -5.707], [6.018, 6.018, -4.14], [6.018, 2.006, -4.14], [2.006, 6.018, -4.14], [2.006, 2.006, -4.14], [0.0, 6.018, -2.588], [0.0, 2.006, -2.588], [4.012, 6.018, -2.588], [4.012, 2.006, -2.588], [0.0, 0.0, -1.294], [8.024, 4.012, -1.294], [4.012, 8.024, -1.294], [4.012, 4.012, -1.294], [6.018, 0.0, 0.0], [6.018, 4.012, 0.0], [2.006, 0.0, 0.0], [2.006, 4.012, 0.0], [6.018, 6.018, 1.552], [6.018, 2.006, 1.552], [2.006, 6.018, 1.552], [2.006, 2.006, 1.552], [0.0, 6.018, 3.104], [0.0, 2.006, 3.104], [4.012, 6.018, 3.104], [4.012, 2.006, 3.104], [0.0, 0.0, 4.398], [8.024, 4.012, 4.398], [4.012, 8.024, 4.398], [4.012, 4.012, 4.398], [6.018, -0.006, 5.716], [6.018, 4.006, 5.716], [2.006, -0.006, 5.715], [2.006, 4.006, 5.715], [1.999, 2.001, 7.237], [6.012, 6.012, 7.238], [6.012, 2.001, 7.238], [1.999, 6.012, 7.237], [4.004, 1.986, 8.827], [8.018, 1.987, 8.829], [4.004, 5.999, 8.827], [8.018, 5.999, 8.828], [8.026, 3.994, 10.083], [4.016, 3.993, 10.081], [4.015, 8.005, 10.081], [8.026, 8.004, 10.083], [6.011, 3.997, 11.492], [6.011, 8.009, 11.492], [2.0, 3.997, 11.488], [2.0, 8.009, 11.489], [3.92, 1.988, 12.732], [7.934, 1.987, 12.739], [7.932, 6.0, 12.744], [3.922, 6.0, 12.728], [5.738, 3.994, 13.897], [1.742, 8.005, 13.896], [1.739, 3.994, 13.893], [5.738, 8.006, 13.897], [2.152, 1.99, 15.117], [6.158, 6.0, 15.116], [6.167, 1.988, 15.111], [2.162, 5.998, 15.116], [3.974, 8.008, 16.323], [3.976, 3.988, 16.324], [7.989, 8.001, 16.301], [7.986, 3.996, 16.303], [5.839, 6.0, 17.526], [5.844, 1.983, 17.515], [1.821, 5.993, 17.523], [1.807, 1.993, 17.524], [6.172, 8.008, 18.788], [6.156, 3.987, 18.781], [2.127, 8.008, 18.782], [2.142, 3.991, 18.806], [4.009, 1.973, 19.916], [4.014, 6.013, 19.93], [8.017, 1.998, 19.968], [8.031, 5.983, 19.935]]}, "structure_relaxed_in_r2scan": {"lattice_angstrom": [[8.024, 0.0, 0.0], [0.0, 8.024, 0.0], [-2.127, -3.663, 36.988]], "species": ["Ga", "Ga", "Ga", "Ga", "Ga", "Ga", "Ga", "Ga", "Y", "Y", "Y", "Y", "P", "P", "P", "P", "Y", "In", "In", "In", "In", "P", "P", "P", "P", "Al", "Al", "Al", "Al", "P", "P", "P", "P", "In", "In", "In", "In", "P", "P", "P", "P", "Al", "Al", "Al", "Al", "P", "P", "P", "P", "In", "In", "In", "In", "P", "P", "P", "P", "Al", "Al", "Al", "Al", "P", "P", "P", "P", "In", "In", "In", "In", "P", "P", "P", "P", "Al", "Al", "Al", "Al", "P", "P", "P", "P", "Y", "Y", "Y", "Y", "Ga", "Ga", "Ga", "Ga", "Ga", "Ga", "Ga", "Ga", "Y", "Y", "Y", "Y", "Ga", "Ga", "Ga", "Ga", "Ga", "Ga", "Ga", "Ga", "Y", "Y", "Y", "Y"], "cartesian_positions_angstrom": [[8.161, 7.644, -15.818], [8.137, 3.694, -15.79], [4.144, 3.656, -15.821], [4.127, 7.662, -15.785], [7.94, 1.647, -14.669], [3.915, 1.661, -14.619], [3.91, 5.642, -14.591], [7.929, 5.682, -14.536], [1.933, 3.614, -13.12], [1.976, 7.68, -13.108], [6.054, 3.606, -13.134], [6.011, 7.69, -13.103], [8.023, 1.61, -12.369], [4.014, 1.67, -12.325], [4.006, 5.705, -12.29], [8.018, 5.671, -12.222], [4.002, 4.0, -10.186], [1.747, 2.03, -10.106], [6.263, 2.035, -10.121], [1.904, 6.949, -9.882], [6.146, 6.942, -9.905], [4.004, 2.021, -8.346], [4.018, 6.057, -8.374], [0.003, 6.03, -8.363], [8.011, 1.915, -8.246], [-0.008, 3.997, -7.076], [4.009, 0.04, -7.013], [8.019, 7.957, -6.964], [4.006, 4.01, -6.955], [5.999, -0.004, -5.679], [6.033, 4.022, -5.696], [2.019, -0.004, -5.68], [1.981, 4.023, -5.699], [6.018, 6.018, -4.14], [6.018, 2.006, -4.14], [2.006, 6.018, -4.14], [2.006, 2.006, -4.14], [0.0, 6.018, -2.588], [0.0, 2.006, -2.588], [4.012, 6.018, -2.588], [4.012, 2.006, -2.588], [0.0, 0.0, -1.294], [8.024, 4.012, -1.294], [4.012, 8.024, -1.294], [4.012, 4.012, -1.294], [6.018, 0.0, 0.0], [6.018, 4.012, 0.0], [2.006, 0.0, 0.0], [2.006, 4.012, 0.0], [6.018, 6.018, 1.552], [6.018, 2.006, 1.552], [2.006, 6.018, 1.552], [2.006, 2.006, 1.552], [0.0, 6.018, 3.104], [0.0, 2.006, 3.104], [4.012, 6.018, 3.104], [4.012, 2.006, 3.104], [0.0, 0.0, 4.398], [8.024, 4.012, 4.398], [4.012, 8.024, 4.398], [4.012, 4.012, 4.398], [6.018, -0.0, 5.71], [6.018, 4.012, 5.711], [2.006, -0.0, 5.71], [2.006, 4.012, 5.71], [2.003, 2.006, 7.254], [6.014, 6.018, 7.257], [6.014, 2.006, 7.255], [2.002, 6.018, 7.256], [4.006, 2.007, 8.827], [8.019, 2.006, 8.826], [4.006, 6.019, 8.829], [8.019, 6.019, 8.829], [8.028, 4.012, 10.118], [4.017, 4.013, 10.119], [4.015, 8.026, 10.12], [8.028, 8.026, 10.119], [6.006, 4.013, 11.511], [6.004, 8.026, 11.512], [1.993, 4.012, 11.51], [1.992, 8.026, 11.512], [3.898, 2.006, 12.729], [7.909, 2.005, 12.73], [7.912, 6.018, 12.733], [3.897, 6.017, 12.734], [5.756, 4.012, 13.875], [1.746, 8.022, 13.877], [1.745, 4.011, 13.875], [5.756, 8.022, 13.876], [2.035, 2.006, 15.095], [6.047, 6.017, 15.097], [6.046, 2.006, 15.092], [2.034, 6.016, 15.097], [3.939, 8.022, 16.283], [3.94, 4.013, 16.281], [7.952, 8.024, 16.285], [7.951, 4.011, 16.284], [5.981, 6.02, 17.511], [5.978, 2.002, 17.502], [1.968, 6.012, 17.512], [1.97, 2.01, 17.505], [5.844, 8.029, 18.778], [5.848, 4.005, 18.762], [1.838, 8.025, 18.761], [1.835, 4.01, 18.783], [3.911, 2.009, 19.937], [3.913, 6.012, 19.929], [7.931, 2.002, 19.923], [7.917, 6.021, 19.928]]}}, {"contact_face": "(10-10)", "contact_strains_percent": [-3.0, -3.9], "area_angstrom2": 80.5, "formula": "Al20Ga29In20P44Y20", "electron_barrier_eV": 1.23, "hole_barrier_eV": 1.01, "interface_energy_J_per_m2": 0.12, "rough_electron_barriers_at_the_semiconductors_upper_and_lower_faces_from_the_field_in_its_middle_eV": [1.04, 1.41], "k_mesh": [4, 4, 1], "largest_force_eV_per_angstrom": 0.023, "relaxation_settled": true, "thickest_mixed_layer_angstrom": 1.0, "contact_atoms": 49, "contact_atoms_over_3.6_angstrom_from_the_semiconductors": 27, "structure_from_the_learned_potential": {"lattice_angstrom": [[4.012, 8.024, 0.0], [-8.024, 4.012, 0.0], [3.344, 0.315, 36.752]], "species": ["Ga", "Ga", "Ga", "Ga", "Ga", "Ga", "Ga", "Ga", "Ga", "P", "Y", "Y", "Y", "Y", "Y", "P", "P", "P", "In", "In", "In", "In", "In", "P", "P", "P", "P", "P", "Al", "Al", "Al", "Al", "Al", "P", "P", "P", "P", "P", "In", "In", "In", "In", "In", "P", "P", "P", "P", "P", "Al", "Al", "Al", "Al", "Al", "P", "P", "P", "P", "P", "In", "In", "In", "In", "In", "P", "P", "P", "P", "P", "Al", "Al", "Al", "Al", "Al", "P", "P", "P", "P", "P", "In", "In", "In", "In", "In", "P", "P", "P", "P", "P", "Al", "Al", "Al", "Al", "Al", "P", "P", "P", "P", "P", "Y", "Y", "Y", "Y", "Y", "Ga", "Ga", "Ga", "Ga", "Ga", "Ga", "Ga", "Ga", "Ga", "Ga", "Y", "Y", "Y", "Y", "Y", "Ga", "Ga", "Ga", "Ga", "Ga", "Ga", "Ga", "Ga", "Ga", "Ga", "Y", "Y", "Y", "Y", "Y"], "cartesian_positions_angstrom": [[0.159, 0.905, -15.241], [-2.338, 4.252, -15.208], [-1.322, 9.642, -15.17], [0.872, 6.695, -15.166], [-4.608, 7.288, -15.181], [-1.103, 2.558, -14.114], [2.215, 5.052, -14.076], [-2.665, 11.248, -14.037], [-3.497, 5.727, -13.656], [-0.198, 8.172, -13.506], [-6.377, 6.195, -12.84], [-0.58, 5.338, -12.792], [-3.887, 2.919, -12.79], [-3.017, 8.51, -12.73], [2.638, 7.798, -12.726], [-1.14, 2.702, -11.814], [2.253, 4.85, -11.763], [-6.611, 3.431, -11.728], [-2.069, 6.418, -10.099], [-6.004, 6.055, -9.852], [-2.086, 9.481, -9.813], [-1.926, 1.341, -9.701], [2.01, 6.487, -9.679], [-4.018, 2.02, -8.389], [-0.099, 6.049, -8.355], [-3.94, 6.057, -8.311], [-3.996, 10.04, -8.213], [0.026, 1.982, -8.213], [-3.969, 4.037, -7.057], [-0.037, 4.046, -7.027], [-0.026, 8.037, -7.007], [-4.044, 8.018, -6.963], [-7.966, 4.014, -6.914], [-5.942, 4.009, -5.685], [1.964, 4.012, -5.698], [1.998, 8.023, -5.699], [-2.01, 4.01, -5.7], [-2.015, 8.028, -5.686], [-2.006, 10.03, -4.14], [-6.018, 6.018, -4.14], [2.006, 6.018, -4.14], [-2.006, 2.006, -4.14], [-2.006, 6.018, -4.14], [0.0, 10.03, -2.588], [-4.012, 6.018, -2.588], [-4.012, 10.03, -2.588], [0.0, 2.006, -2.588], [0.0, 6.018, -2.588], [-4.012, 4.012, -1.294], [-4.012, 8.024, -1.294], [0.0, 0.0, -1.294], [0.0, 4.012, -1.294], [0.0, 8.024, -1.294], [-6.018, 4.012, 0.0], [2.006, 4.012, 0.0], [2.006, 8.024, 0.0], [-2.006, 4.012, 0.0], [-2.006, 8.024, 0.0], [-2.006, 10.03, 1.552], [-6.018, 6.018, 1.552], [2.006, 6.018, 1.552], [-2.006, 2.006, 1.552], [-2.006, 6.018, 1.552], [0.0, 10.03, 3.104], [-4.012, 6.018, 3.104], [-4.012, 10.03, 3.104], [0.0, 2.006, 3.104], [0.0, 6.018, 3.104], [-4.012, 4.012, 4.398], [-4.012, 8.024, 4.398], [0.0, 0.0, 4.398], [0.0, 4.012, 4.398], [0.0, 8.024, 4.398], [-6.022, 4.029, 5.72], [1.989, 3.906, 5.68], [2.011, 8.056, 5.721], [-1.999, 3.947, 5.706], [-1.995, 8.109, 5.676], [-2.014, 6.051, 7.091], [2.003, 5.945, 7.114], [-1.949, 10.086, 7.305], [-6.094, 5.978, 7.357], [-2.028, 1.995, 7.377], [-0.017, 5.999, 8.627], [-4.059, 9.966, 8.705], [-3.949, 6.041, 8.696], [-4.023, 2.078, 9.02], [-0.023, 1.908, 9.116], [-0.565, 4.157, 10.031], [0.384, 7.901, 10.013], [-3.914, 7.996, 10.072], [3.096, 7.736, 10.037], [-3.261, 4.202, 10.065], [-1.402, 7.628, 11.731], [1.052, 4.577, 11.883], [-4.534, 5.3, 11.903], [-3.718, 10.802, 11.965], [-2.169, 2.031, 12.031], [0.665, 1.708, 12.112], [-0.893, 10.394, 12.671], [-1.837, 4.922, 12.833], [1.573, 7.307, 12.873], [-4.2, 8.062, 12.954], [-1.272, 7.703, 14.13], [0.707, 4.087, 14.177], [-4.899, 4.994, 14.207], [-3.362, 11.331, 14.215], [-1.747, 2.248, 14.278], [-2.605, 9.298, 15.35], [-5.6, 6.969, 15.404], [0.011, 6.092, 15.372], [-3.312, 3.667, 15.443], [2.921, 8.326, 15.485], [-0.538, 3.271, 16.774], [-2.915, 6.479, 16.596], [2.702, 5.654, 16.701], [0.272, 8.883, 16.654], [-6.126, 4.054, 16.779], [-3.338, 3.652, 17.87], [-5.749, 6.87, 17.832], [-0.153, 6.067, 17.812], [-2.516, 9.274, 17.828], [3.111, 8.485, 17.868], [-2.144, 2.022, 19.15], [-4.481, 5.319, 19.107], [1.107, 4.502, 19.112], [-1.314, 7.676, 19.126], [-3.729, 10.888, 19.148], [0.7, 1.679, 20.268], [-1.71, 4.84, 20.328], [-4.128, 8.12, 20.356], [1.468, 7.257, 20.332], [-0.918, 10.475, 20.317]]}, "structure_relaxed_in_r2scan": {"lattice_angstrom": [[4.012, 8.024, 0.0], [-8.024, 4.012, 0.0], [3.357, 0.314, 36.707]], "species": ["Ga", "Ga", "Ga", "Ga", "Ga", "Ga", "Ga", "Ga", "Ga", "P", "Y", "Y", "Y", "Y", "Y", "P", "P", "P", "In", "In", "In", "In", "In", "P", "P", "P", "P", "P", "Al", "Al", "Al", "Al", "Al", "P", "P", "P", "P", "P", "In", "In", "In", "In", "In", "P", "P", "P", "P", "P", "Al", "Al", "Al", "Al", "Al", "P", "P", "P", "P", "P", "In", "In", "In", "In", "In", "P", "P", "P", "P", "P", "Al", "Al", "Al", "Al", "Al", "P", "P", "P", "P", "P", "In", "In", "In", "In", "In", "P", "P", "P", "P", "P", "Al", "Al", "Al", "Al", "Al", "P", "P", "P", "P", "P", "Y", "Y", "Y", "Y", "Y", "Ga", "Ga", "Ga", "Ga", "Ga", "Ga", "Ga", "Ga", "Ga", "Ga", "Y", "Y", "Y", "Y", "Y", "Ga", "Ga", "Ga", "Ga", "Ga", "Ga", "Ga", "Ga", "Ga", "Ga", "Y", "Y", "Y", "Y", "Y"], "cartesian_positions_angstrom": [[0.174, 0.898, -15.222], [-2.334, 4.246, -15.19], [-1.351, 9.702, -15.173], [0.845, 6.6, -15.18], [-4.622, 7.282, -15.178], [-1.108, 2.534, -14.095], [2.284, 5.079, -14.047], [-2.74, 11.209, -13.993], [-3.562, 5.694, -13.669], [-0.213, 8.176, -13.652], [-6.392, 6.201, -12.803], [-0.578, 5.314, -12.807], [-3.892, 2.917, -12.806], [-2.997, 8.486, -12.692], [2.62, 7.797, -12.688], [-1.181, 2.697, -11.797], [2.196, 4.85, -11.743], [-6.623, 3.459, -11.697], [-2.035, 6.477, -10.117], [-5.991, 6.021, -9.832], [-2.079, 9.543, -9.803], [-1.913, 1.335, -9.692], [2.018, 6.461, -9.668], [-4.005, 2.019, -8.378], [-0.1, 6.041, -8.349], [-3.914, 6.051, -8.344], [-3.991, 10.034, -8.191], [0.043, 1.97, -8.204], [-3.956, 4.037, -7.056], [-0.031, 4.039, -7.017], [-0.024, 8.029, -7.008], [-4.038, 7.998, -6.967], [-7.96, 4.011, -6.898], [-5.934, 4.01, -5.683], [1.973, 4.01, -5.696], [1.998, 8.024, -5.694], [-2.005, 4.013, -5.693], [-2.014, 8.028, -5.685], [-2.006, 10.03, -4.14], [-6.018, 6.018, -4.14], [2.006, 6.018, -4.14], [-2.006, 2.006, -4.14], [-2.006, 6.018, -4.14], [0.0, 10.03, -2.588], [-4.012, 6.018, -2.588], [-4.012, 10.03, -2.588], [0.0, 2.006, -2.588], [0.0, 6.018, -2.588], [-4.012, 4.012, -1.294], [-4.012, 8.024, -1.294], [0.0, 0.0, -1.294], [0.0, 4.012, -1.294], [0.0, 8.024, -1.294], [-6.018, 4.012, 0.0], [2.006, 4.012, 0.0], [2.006, 8.024, 0.0], [-2.006, 4.012, 0.0], [-2.006, 8.024, 0.0], [-2.006, 10.03, 1.552], [-6.018, 6.018, 1.552], [2.006, 6.018, 1.552], [-2.006, 2.006, 1.552], [-2.006, 6.018, 1.552], [0.0, 10.03, 3.104], [-4.012, 6.018, 3.104], [-4.012, 10.03, 3.104], [0.0, 2.006, 3.104], [0.0, 6.018, 3.104], [-4.012, 4.012, 4.398], [-4.012, 8.024, 4.398], [0.0, 0.0, 4.398], [0.0, 4.012, 4.398], [0.0, 8.024, 4.398], [-6.022, 4.029, 5.716], [1.987, 3.912, 5.682], [2.003, 8.054, 5.712], [-2.002, 3.977, 5.704], [-1.995, 8.125, 5.677], [-2.006, 6.08, 7.107], [1.986, 5.949, 7.122], [-1.963, 10.095, 7.316], [-6.103, 5.974, 7.349], [-2.021, 2.007, 7.34], [-0.018, 6.024, 8.66], [-4.08, 10.005, 8.712], [-3.959, 6.058, 8.697], [-4.016, 2.105, 9.002], [-0.045, 1.929, 9.058], [-0.507, 4.128, 10.037], [0.392, 7.952, 10.018], [-3.996, 8.022, 10.035], [3.158, 7.821, 10.063], [-3.267, 4.213, 10.069], [-1.328, 7.647, 11.788], [1.14, 4.492, 11.851], [-4.527, 5.268, 11.899], [-3.688, 10.807, 11.934], [-2.117, 2.035, 11.991], [0.7, 1.673, 12.608], [-0.87, 10.415, 12.752], [-1.779, 4.887, 12.839], [1.583, 7.258, 12.867], [-4.124, 8.073, 12.948], [-1.24, 7.698, 14.146], [0.87, 4.287, 14.177], [-4.681, 5.105, 14.21], [-3.502, 11.103, 14.222], [-1.98, 2.135, 14.268], [-2.525, 9.269, 15.385], [-5.652, 6.915, 15.394], [-0.01, 6.119, 15.406], [-3.315, 3.654, 15.464], [2.996, 8.377, 15.466], [-0.511, 3.246, 16.71], [-2.909, 6.466, 16.621], [2.709, 5.652, 16.66], [0.289, 8.878, 16.682], [-6.116, 4.058, 16.708], [-3.319, 3.652, 17.858], [-5.723, 6.868, 17.806], [-0.142, 6.049, 17.805], [-2.516, 9.266, 17.809], [3.133, 8.477, 17.844], [-2.129, 2.011, 19.112], [-4.527, 5.273, 19.098], [1.097, 4.466, 19.096], [-1.304, 7.67, 19.11], [-3.723, 10.873, 19.114], [0.683, 1.665, 20.278], [-1.706, 4.835, 20.279], [-4.129, 8.098, 20.322], [1.493, 7.257, 20.306], [-0.903, 10.452, 20.252]]}}], "notes_on_the_results": {"notes": ["in cells 1 and 2 the two interfaces together are rich in the semiconductor's anions, as the search could choose among a face's endings and add atoms; a real contact with fewer to draw on could have another barrier", "in 1 of its 2 cells the two crystals have mixed, so the interface isn't abrupt: the barrier there is that of the mixed layer found, and not of the contact's own crystal and face, and the interface energy includes the heat of that reaction, as far as this thin cell and short search let it go", "the search could add or remove atoms at the chemical potentials given, as if from a reservoir, and the interface energy includes what that gained; had the two crystals been their only source, with pure elements left over or the alloy's proportions shifted, the same cells would give 0.87 J/m², or less if those elements reacted in turn", "along (001) this ordered alloy is a stack of pure planes, and the search tried only three of each face's four endings, so which parent compound's layer meets the contact, and a surplus of up to a plane, may come from that limit or from only a slight preference"]}, "run_times": ["structure search with the learned potential PET-MAD, 2 runs (109 to 133 atoms): 531 to 618 s each on 16 vCPUs (AMD EPYC).", "r²SCAN relaxation in our DFT code, 2 runs (109 to 133 atoms): 116 to 142 s each on 16 vCPUs (AMD EPYC).", "r²SCAN single point in our DFT code (109 atoms): 548 s on 16 vCPUs (AMD EPYC).", "r²SCAN single point in our DFT code (133 atoms): 328 s on 16 vCPUs (Intel Xeon)."]}